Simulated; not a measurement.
{"formula": "Ta2PdS6", "space_group": "C2/m", "property": "point defect", "of": {"defect": "Mo on Ta's site"}, "method": {"name": "r²SCAN+rVV10 supercell at one k-point, searched from several starting structures in PBEsol, corrected for its size, and set against HSE06's band edges", "program": "VASP 6.6.1, with our DFT code for the band edges and the permittivity, and pydefect 0.10.1 for the correction", "known_error": "Twenty donors' levels were 0.15 eV from measured ones on average, but the seven deeper than 0.1 eV were 0.4 off and the worst 1.4; formation energies were 0.5 eV off for Schottky and Frenkel pairs, nearly all in halides, and a like calculation of neutral oxygen vacancies was 0.8 eV off; those tests had no host whose gap r²SCAN closes."}, "notes": ["Charges from +1 to −1 were calculated, in a supercell of 54 atoms whose images lie 9.8 Å apart. There, at one mean-value k-point, away from Γ, VASP relaxed eleven defect structures with PBEsol, and then, with r²SCAN+rVV10, the best at each charge that the defect held. A relaxation stops, often at its first step in the second functional, once it is predicted to gain under 4 meV more in the first or 8 meV in the second, and that gain is counted. One that runs out of steps may have up to 50 meV left. The size correction (after Kumagai and Oba) uses a static permittivity of 6 to 62 by axis, from our DFT code's perturbation theory with r²SCAN. That functional gives this crystal next to no gap, so the permittivity is a rough one, from a coarse k-mesh that avoids the points of high symmetry, and with the response to a field in HSE06.", "The values leave out spin–orbit coupling."], "caution": "Some of these results are doubtful; see the notes after them.", "structure": {"cell": {"a": 11.893, "b": 3.278, "c": 9.992, "beta": 115.71}, "sites": [["Pd", "2a", 0, 0, 0], ["Ta", "4i", 0.3151, 0, 0.7059], ["S", "4i", 0.0128, 0, 0.241], ["S", "4i", 0.2172, 0, 0.1277], ["S", "4i", 0.3397, 0, 0.4592]], "relaxed_in": "r²SCAN+rVV10", "starting_structure": "a measured one from the Crystallography Open Database"}, "values": {"host_band_gap_eV": 0.3, "stable_charges": [1, 0], "transition_levels": [{"charges": "+1/0", "above_valence_band_eV": 0.1, "below_conduction_band_eV": 0.2}], "formation_energy_with_fermi_level_at_valence_band_top_eV": {"+1": 0.88, "0": 0.98, "-1": 1.49}, "formation_energy_with_fermi_level_in_mid_gap_eV": 0.98, "growth_for_these_energies": {"favours_the_defect": "most", "chemical_potentials_from_elements_at_0_K_eV": {"Mo": -2.97, "Ta": -3.91}, "in_equilibrium_with": ["solid MoS₂ from the Materials Project", "solid PdS₂ from the Materials Project"]}, "unpaired_electrons": {"+1": 0, "0": 1}}, "ground_state": {"method": "r²SCAN+rVV10", "program": "our DFT code", "energy_above_hull_meV_per_atom": 0, "magnetic_order": "none"}, "notes_on_the_results": {"notes": ["Aligned by the mean electrostatic potential, HSE06's valence-band top lies 0.30 eV below r²SCAN+rVV10's, and its conduction-band bottom 0.09 eV above r²SCAN+rVV10's, whose bands overlap by 0.08 eV with the supercell's settings. Since its bands meet or nearly do, r²SCAN+rVV10's edges needn't be the same states as HSE06's, so whatever rests on them is rough. Unless it is said below, a deep level stays put while those edges move, so its depth changes by that edge's shift.", "No negative state was found to be stable in the gap (though the crossing (0/−1) lies only 0.20 eV inside the conduction band).", "At a charge of +1, it has 7 S at 2.43 to 2.56 Å, where Ta had 7 S at 2.48 to 2.60 Å. At a charge of 0, with one unpaired electron and 68% of the atoms' spin on one Mo, it has 7 S at 2.44 to 2.54 Å, where Ta had 7 S at 2.48 to 2.60 Å.", "Where Mo has a partly filled d or f shell, its levels are less sure, since r²SCAN misplaces such a shell. At a charge of −1 the extra electrons spread widely from each of the search's usual starting structures that settled in PBEsol, whose conduction band lies too low. A DX centre isn't ruled out.", "At a charge of −1, where it isn't stable, the last carriers may be the band's own, which only so small a cell holds near the defect. The level (+1/0) lies inside r²SCAN's own valence band, and would leave the gap if it moved with that edge to HSE06's. The level (+1/0) lies so near the valence-band top that the charge +1 may not be stable. Only the nearest neighbours are listed, so longer bonds may be left out.", "The remaining notes are on the crystal's structure and ground state.", "The ground state's bands, in r²SCAN+rVV10, touch or overlap only slightly, and that functional can close a real gap."]}, "run_times": {"this_property": ["Our DFT code, r²SCAN single point (9 atoms, 54 k-points): 6 s on 4 vCPUs (AMD EPYC).", "Our DFT code, r²SCAN single point (9 atoms, 525 k-points): 9 s on 16 vCPUs (AMD EPYC).", "Our DFT code, r²SCAN single point with band energies, 3 runs (9 atoms, 288 k-points): from 7 s (bands at 63 k-points) to 29 s (bands at 1,215 k-points) on 16 vCPUs, summing to 50 s.", "Our DFT code, r²SCAN single point with band energies (9 atoms, 288 k-points, bands at 25 k-points): 15 s on 4 vCPUs (AMD EPYC).", "Our DFT code, HSE06 single point with band energies, 3 runs (9 atoms, 108 k-points): from 2.1 min (bands at 6 k-points) to 2.4 min (bands at 11 k-points) on 16 vCPUs (AMD EPYC), summing to 6.8 min.", "Our DFT code, HSE06 single point (9 atoms, 108 k-points): 93 s on 16 vCPUs (AMD EPYC).", "Our DFT code, r²SCAN single point with band energies (9 atoms, 108 k-points, bands at 4 k-points): 9 s on 4 vCPUs (AMD EPYC).", "Our DFT code, r²SCAN DFPT permittivity and Born charges with their ground state, stopped by an error (9 atoms, 54 k-points): 68 s on 16 vCPUs (AMD EPYC).", "Our DFT code, HSE06 DFPT permittivity and Born charges with their ground state (9 atoms, 54 k-points): 29 min on 16 vCPUs (AMD EPYC).", "Our DFT code, r²SCAN DFPT Γ-point phonons with their ground state (9 atoms, 54 k-points): 3.5 min on 16 vCPUs (AMD EPYC).", "pydefect, finite-size charge corrections, 17 runs: 2 to 5 s each on 4 vCPUs, summing to 51 s.", "Its runs, timed or not, include those on the perfect crystal, and any on an element, but not those behind its hull of competing phases."]}}